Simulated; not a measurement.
{"formula": "SrAlF5", "space_group": "P2_1/c", "property": "spin–orbit splittings at the band edges", "method": {"name": "r²SCAN with spin–orbit coupling", "program": "dft", "known_error": "In our tests on 11 semiconductors with no atom heavier than tellurium, r²SCAN's split-off energies were typically 5% under the measured ones (in Carrier and Wei, arXiv:cond-mat/0403409), while its gaps are usually too narrow, and its spin splittings have had only one test against measurement (Sakano et al., arXiv:1205.3005)."}, "notes": ["The bands, and so the gap, were made self-consistent with spin–orbit coupling, with no atom moved.", "The crystal has an inversion, which with time reversal keeps every level twofold, so no band's spins are split.", "Coordinates of k are in the reciprocal axes of the conventional cell.", "The remaining notes are on the crystal's structure and ground state.", "The gap of a halide in r²SCAN is typically 25 to 35% too narrow, by our tests."], "values": {"r²SCAN_gap_without_the_coupling_eV": 8.43, "r²SCAN_gap_with_the_coupling_eV": 8.43, "valence_top_at": "zone-boundary point k = (0.5, 0, 0)", "conduction_bottom_at": "Γ", "valence_spin_splitting_meV": 0, "valence_spin_splitting_coefficient_α_eV_Å": 0, "conduction_spin_splitting_meV": 0, "conduction_spin_splitting_coefficient_α_eV_Å": 0}, "structure": {"cell": {"a": 8.93, "b": 7.446, "c": 13.425, "beta": 127.51}, "sites": [["Sr", "4e", 0.1752, 0.2183, 0.3595], ["Sr", "4e", 0.2642, 0.7202, 0.5395], ["Al", "4e", 0.2961, 0.206, 0.6641], ["Al", "4e", 0.3052, 0.6962, 0.3133], ["F", "4e", 0.0747, 0.2142, 0.6367], ["F", "4e", 0.1179, 0.7303, 0.1507], ["F", "4e", 0.1517, 0.5616, 0.3314], ["F", "4e", 0.2226, 0.611, 0.8489], ["F", "4e", 0.2295, 0.0511, 0.5428], ["F", "4e", 0.2392, 0.1111, 0.0604], ["F", "4e", 0.3704, 0.0122, 0.7757], ["F", "4e", 0.3978, 0.1628, 0.3023], ["F", "4e", 0.458, 0.6901, 0.7865], ["F", "4e", 0.4906, 0.6811, 0.4766]], "relaxed_in": "r²SCAN", "starting_structure": "a measured one from the Crystallography Open Database"}, "ground_state": {"method": "r²SCAN", "program": "dft", "energy_above_hull_meV_per_atom": 0, "magnetic_order": "none"}, "notes_on_the_results": {"notes": ["Without the coupling, neither edge is a threefold level that lies clear of the other bands, so no split-off energy is given."]}, "run_times": {"this_property": ["r²SCAN+SOC single point with band energies (56 atoms, 18 k-points, with a search for the band edges over many further k-points): 77 s on 16 vCPUs (AMD EPYC)."]}}